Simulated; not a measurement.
{"material": "ReB2", "structure_type": "space group P6_3/mmc", "space_group": "P6_3/mmc (194)", "method": "Plane-wave PAW DFT, on a perfect, fully ordered crystal. r²SCAN, PBEsol and RPBE each relaxed it at 0 K within its space group, and searched its primitive cell for a lower electronic or magnetic state. Each keeps its own lattice. The main method is r²SCAN, whose lattice and moments any further method takes, with no such search. Spin–orbit coupling is left out unless it's named. The linearised Boltzmann equation was solved with harmonic phonons and their couplings from density-functional perturbation theory. It leaves out thermal expansion, anharmonicity, defects, and scattering by other electrons or by spins. A mean resistivity is that of the mean conductivity. A mean free path is the Fermi surface's ρλ over the resistivity, unless it's weighted by the current.", "lab_check": "This method missed its lab check. At room temperature the main method differed from the measured phonon-limited resistivities of 10 compounds by a factor of 1.6 on average (7 too low). Studies of one compound can differ by 70%. It differed from 16 less certain values, most of which include defects' resistance, by a factor of 1.9 on average (15 too low).", "conventional_cell_by_method": {"r²SCAN": {"a_A": 2.9027, "c_A": 7.46}, "PBEsol": {"a_A": 2.8905, "c_A": 7.4532}, "RPBE": {"a_A": 2.9241, "c_A": 7.5204}}, "primitive_cell_in_r²SCAN": {"vectors_A": [[2.9027, 0.0, 0.0], [-1.4514, 2.5138, 0.0], [0.0, 0.0, 7.46]], "fractional_sites": [["Re", 0.3333, 0.6667, 0.25], ["Re", 0.6667, 0.3333, 0.75], ["B", 0.3333, 0.6667, 0.548], ["B", 0.6667, 0.3333, 0.048], ["B", 0.6667, 0.3333, 0.452], ["B", 0.3333, 0.6667, 0.952]]}, "by_method": {"r²SCAN": {"resistivity_uohm_cm": {"295 K": {"along a": 12.4, "along c": 2.89, "mean": 5.91}, "373 K": {"along a": 16.9, "along c": 4.13, "mean": 8.33}, "673 K": {"along a": 33.8, "along c": 8.84, "mean": 17.4}}, "at_295_K": {"mean_free_path_nm": {"along a": 14.2, "along c": 21.9}, "current_weighted_mean_free_path_nm": {"along a": 15.1, "along c": 24.4}}, "on_the_0_K_Fermi_surface": {"electron_phonon_coupling": 0.23, "transport_coupling": {"along a": 0.283, "along c": 0.264}, "log_mean_phonon_meV": 35.4, "squared_plasma_energy_eV2": {"along a": 21.0, "along c": 72.9}}}, "PBEsol": {"resistivity_uohm_cm": {"295 K": {"along a": 11.7, "along c": 2.73, "mean": 5.59}, "373 K": {"along a": 16.0, "along c": 3.9, "mean": 7.87}, "673 K": {"along a": 32.1, "along c": 8.34, "mean": 16.5}}, "at_295_K": {"mean_free_path_nm": {"along a": 14.6, "along c": 22.6}, "current_weighted_mean_free_path_nm": {"along a": 15.6, "along c": 25.2}}, "on_the_0_K_Fermi_surface": {"electron_phonon_coupling": 0.218, "transport_coupling": {"along a": 0.266, "along c": 0.243}, "log_mean_phonon_meV": 35.0, "squared_plasma_energy_eV2": {"along a": 20.8, "along c": 71.3}}}, "RPBE": {"resistivity_uohm_cm": {"295 K": {"along a": 13.1, "along c": 3.05, "mean": 6.25}, "373 K": {"along a": 17.8, "along c": 4.34, "mean": 8.76}, "673 K": {"along a": 35.2, "along c": 9.17, "mean": 18.1}}, "at_295_K": {"mean_free_path_nm": {"along a": 13.5, "along c": 20.8}, "current_weighted_mean_free_path_nm": {"along a": 14.3, "along c": 23.1}}, "on_the_0_K_Fermi_surface": {"electron_phonon_coupling": 0.223, "transport_coupling": {"along a": 0.274, "along c": 0.251}, "log_mean_phonon_meV": 33.8, "squared_plasma_energy_eV2": {"along a": 19.5, "along c": 67.4}}}, "r²SCAN with spin–orbit coupling": {"resistivity_uohm_cm": {"295 K": {"along a": 12.9, "along c": 2.89, "mean": 6.0}, "373 K": {"along a": 17.7, "along c": 4.16, "mean": 8.48}, "673 K": {"along a": 35.5, "along c": 8.93, "mean": 17.8}}, "at_295_K": {"mean_free_path_nm": {"along a": 13.7, "along c": 21.9}, "current_weighted_mean_free_path_nm": {"along a": 14.6, "along c": 24.3}}, "on_the_0_K_Fermi_surface": {"electron_phonon_coupling": 0.234, "transport_coupling": {"along a": 0.279, "along c": 0.262}, "log_mean_phonon_meV": 35.3, "squared_plasma_energy_eV2": {"along a": 19.9, "along c": 72.4}}}}, "mean_resistivity_at_295_K": {"range_across_methods_as_percent_of_their_mean": 11.0, "over_copper's_in_the_same_functional": {"r²SCAN": 3.56, "PBEsol": 3.45, "RPBE": 3.35, "r²SCAN with spin–orbit coupling": 3.62}}, "convergence_in_r²SCAN_at_295_K": {"meshes": {"electrons": [25, 25, 8], "phonons": [5, 5, 2], "scattering": [24, 24, 8]}, "compared_with": "only a scattering mesh of half the divisions", "largest_change_of_the_resistivity_along_an_axis_percent": -0.2}, "run_times": ["r²SCAN relaxation of the crystal, with a search for lower electronic states, in the DFT code (6 atoms): 45 s on 32 vCPUs (AMD EPYC 9755).", "PBEsol relaxation of the crystal, with a search for lower electronic states, in the DFT code (6 atoms): 29 s on 32 vCPUs (Intel Xeon).", "RPBE relaxation of the crystal, with a search for lower electronic states, in the DFT code (6 atoms): 41 s on 32 vCPUs (AMD EPYC).", "r²SCAN phonons and phonon-limited resistivity, in the DFT code (6 atoms): 48 s on one H100.", "PBEsol phonons and phonon-limited resistivity, in the DFT code (6 atoms): 58 s on one H100.", "RPBE phonons and phonon-limited resistivity, in the DFT code, 2 runs (6 atoms): 45 to 58 s each on one H100.", "r²SCAN with spin–orbit coupling phonons and phonon-limited resistivity, in the DFT code, 2 runs (6 atoms): 1,568 to 2,404 s each on 32 vCPUs (AMD EPYC, Intel Xeon).", "r²SCAN phonons and phonon-limited resistivity, in the DFT code (6 atoms): 425 s on 32 vCPUs (AMD EPYC).", "PBEsol phonons and phonon-limited resistivity, in the DFT code (6 atoms): 538 s on 32 vCPUs (AMD EPYC 9755)."]}